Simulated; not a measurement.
{"formula": "NbO2", "space_group": "Pbca", "property": "electric field gradients and quadrupole couplings", "method": {"name": "r²SCAN", "program": "dft", "known_error": "In our tests on 74 crystals, none a known magnet or with a U, 83 quadrupole couplings lay typically 10% from the measured ones, but small ones can be far off, and in four salts with nearly degenerate d orbitals Fe's Mössbauer splittings were mostly 1.6 to 3 times too large."}, "notes": ["The gradients are for atoms at rest. Vzz is the tensor's principal value of largest size. A coupling is the size of eQVzz/h, for the isotope's tabulated quadrupole moment Q (Stone, IAEA, INDC(NDS)-0833, 2021). A site's number counts its element's sites in the structure's order.", "The gradients are those of the magnetic state, whose order, uneven filling of the orbitals or slight distortion can give a site a gradient or an asymmetry that the structure's symmetry forbids. Where it makes a site's atoms differ, the largest is given. An NQR line leaves out the hyperfine field of that order, which would split it.", "The remaining notes are on the crystal's structure and ground state.", "Without a U, r²SCAN can turn an insulating oxide or halide with moments into a metal.", "r²SCAN can give a metal moments that are too large, or that the real one lacks, and can choose the wrong order."], "caution": "Some of these results are doubtful; see the notes after them.", "structure": {"cell": {"a": 4.987, "b": 5.348, "c": 9.832}, "sites": [["Nb", "8c", 0.055, 0.1475, 0.1415], ["O", "8c", 0.1827, 0.6515, 0.5302], ["O", "8c", 0.2437, 0.6011, 0.7821]], "relaxed_in": "r²SCAN", "starting_structure": "a calculated one from the Materials Project"}, "values": {"sites": {"Nb": {"Vzz_1e21_V_per_m2": -6.63, "asymmetry": 0.34, "Vzz_axis": "at 47° to its shortest bond (to O)", "isotope": "93Nb", "quadrupole_coupling_size_MHz": 51.3, "highest_NQR_line_MHz": 8.47}, "O1": {"Vzz_1e21_V_per_m2": -2.96, "asymmetry": 0.79, "isotope": "17O", "quadrupole_coupling_size_MHz": 1.83, "highest_NQR_line_MHz": 0.502}, "O2": {"Vzz_1e21_V_per_m2": 1.73, "asymmetry": 0.44, "isotope": "17O", "quadrupole_coupling_size_MHz": 1.07, "highest_NQR_line_MHz": 0.311}}}, "ground_state": {"method": "r²SCAN", "program": "dft", "energy_above_hull_meV_per_atom": 53, "magnetic_order": "antiferromagnetic", "kind_of_order_is_decided_in_this_method": false}, "notes_on_the_results": {"notes": ["By Löwdin's projections, Nb's d orbitals hold 3.24 electrons, and dxy + dx²−y² − (dxz + dyz)/2 − dz² is −0.23, with z along the axis of Vzz. These counts move charge from anions to cations, so they compare only between sites with like neighbours, and to about 0.03 electron. A positive imbalance makes Vzz more positive, but uneven p orbitals, which aren't counted, often outweigh it.", "At O1 and O2, a coarser mesh of k-points may change the gradient by up to a quarter, or by 0.04 × 10²¹ V/m² where it is small.", "The remaining notes are on the crystal's structure and ground state.", "The crystal lies 53 meV per atom above another structure of this formula, one from the Materials Project in space group I4_1/a.", "The magnetic order is undecided, since the lowest states are too close to rank with confidence."]}, "run_times": {"this_property": ["r²SCAN single point with electric field gradients, 2 runs (24 atoms, spin-polarised): 81 s (720 k-points) and 86 s (392 k-points) on 16 vCPUs (AMD EPYC).", "r²SCAN single point (24 atoms, 392 k-points, spin-polarised): 2.4 min on 16 vCPUs (Intel Xeon).", "Together these used 82 vCPU-minutes."]}}